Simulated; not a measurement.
{"material": "amorphous Ge₃₈S₆₂", "family": "infrared chalcogenide glasses", "design": {"base": "S", "second": "Ge", "second_percent": 38, "third": null, "third_percent": 0, "fourth": null, "fourth_percent": 0}, "nominal_atomic_percent": {"Ge": 38.0, "S": 62.0}, "method": "One cell of this glass, which learned potentials quenched from the melt and DFT then relaxed. One cell's values scatter about the glass's. The melts were cooled under a load, which was chosen to bring six trial glasses near their measured densities. So fast a quench leaves more disorder than a real glass has, and the composition may really crystallise or unmix. VASP then calculated the cells in r²SCAN+rVV10 at one k-point, without spin. A cell counts as relaxed if no force is over 0.15 eV/Å. A learned potential proposes how the ions follow a strain or a field, and directions in which it slides are pinned. That can leave one cell's modulus a fifth too high. The moduli are Voigt's averages, an upper bound. Neighbours are counted within 0.4 Å of the sum of their covalent radii but not across four-membered rings, and their means are over the atoms. The mean bond length averages each kind of bond's median. The formation energy is from the elements' crystals and molecules, whose runs had their own cutoff and k-meshes, with no correction. The electrons' responses are plain r²SCAN's. The spectrum is of independent electrons on a finer mesh, with the empty bands raised by HSE06's shift. Tauc's line is fitted where α is 100,000 to 400,000 per cm. The index is at 1550 nm, from that spectrum alone. The index leaves out the defects' absorption, below the Tauc gap or under 0.25 eV in r²SCAN. A nearly gapless cell's index can be a fifth from the others'.", "check_against_measurements": {"summary": "Against measurements on chalcogenide films and glasses, this method's mean error, and its root-mean-square error in a change, were: density 3% low and 4% (32 cases, and 1 with no value); Young's modulus 14% low and 20% (32 cases); index 7% high and 11% (18 cases); dielectric constant κ 4% high and 24% (8 cases, and 2 with no value); Tauc gap 22% low and 29% (27 cases). Over amorphous materials of all sorts, they were 1% high and 2% for 50 bond lengths, and 1% high and 13% for 53 coordination numbers. Between like materials the Tauc gap did no better than predicting no change. There were too few cases to judge dielectric constant κ. No formation energy or thermal conductivity was compared.", "properties": {"density": {"bar": "met", "least_change_taken_as_resolved": "10%"}, "Young's modulus": {"bar": "missed, with an error in a change of 20%, against a bar of 13% and 44% for predicting no change", "least_change_taken_as_resolved": "22%"}, "refractive index": {"bar": "missed, with an error in a change of 11%, against a bar of 3.5% and 22% for predicting no change", "least_change_taken_as_resolved": "13%"}, "mean bond length": {"bar": "missed, with an error in a change of 2.7% among films, against a bar of 2% and 22% for predicting no change", "least_change_taken_as_resolved": "4%"}, "mean coordination number": {"bar": "missed, with an error in a change of 13% (15% among films), against a bar of 10% and 69% for predicting no change", "least_change_taken_as_resolved": "17%"}}, "failed": {"Tauc gap, between like materials": "an error in a change of 29%, against a bar of 9% and 24% for predicting no change"}}, "atoms_in_the_cell": {"Ge": 38, "S": 62}, "density_g_per_cm3": 2.988, "youngs_modulus_gpa": 24.425, "mean_coordination": 2.74, "mean_bond_length_angstrom": 2.256, "formation_energy_ev_per_atom": -0.265, "bulk_modulus_gpa": 15.078, "shear_modulus_gpa": 9.929, "failures": [], "structure_from_the_learned_potential": {"cubic_cell_side_angstrom": 13.682, "positions_angstrom": {"Ge": [[6.717, 4.685, 13.357], [11.831, 7.384, 4.862], [5.865, 10.067, 9.978], [4.85, 1.419, 6.599], [0.807, 7.767, 2.967], [0.307, 0.154, 12.389], [8.159, 8.286, 7.984], [9.875, 3.005, 13.267], [10.883, 0.227, 4.553], [9.288, 3.438, 4.316], [5.704, 8.094, 1.253], [9.103, 11.273, 9.877], [1.127, 6.753, 6.27], [3.912, 4.683, 7.028], [0.639, 13.382, 5.453], [7.515, 0.665, 5.065], [2.194, 11.163, 2.977], [10.698, 4.685, 10.019], [3.159, 12.049, 10.782], [10.588, 0.373, 11.909], [13.458, 0.267, 2.322], [0.365, 9.874, 11.0], [11.218, 8.387, 10.171], [2.546, 2.556, 0.571], [1.449, 5.875, 0.091], [3.515, 13.084, 7.63], [5.45, 1.701, 12.618], [5.856, 3.938, 10.144], [13.515, 13.074, 8.944], [8.333, 10.32, 1.674], [10.128, 5.118, 2.772], [9.166, 7.501, 2.855], [8.493, 8.144, 12.401], [8.322, 3.535, 7.631], [1.801, 7.758, 10.767], [3.915, 8.057, 7.788], [0.063, 5.968, 10.741], [3.861, 13.119, 0.667]], "S": [[1.551, 11.333, 9.426], [10.066, 13.333, 9.87], [5.23, 5.265, 11.821], [1.3, 0.634, 7.393], [5.655, 13.214, 13.107], [6.964, 6.109, 1.305], [4.128, 3.374, 8.875], [11.161, 3.975, 1.124], [2.111, 12.396, 12.86], [12.02, 5.388, 3.908], [7.01, 9.587, 13.452], [3.427, 1.125, 2.014], [5.04, 6.549, 6.551], [2.738, 7.398, 12.837], [2.031, 8.712, 6.847], [11.251, 0.159, 2.33], [0.665, 1.394, 3.999], [3.272, 2.19, 12.201], [5.106, 9.981, 7.862], [2.624, 4.527, 1.519], [9.039, 12.741, 5.022], [1.735, 4.947, 7.392], [2.158, 11.757, 5.115], [2.544, 9.046, 2.467], [13.507, 6.927, 1.171], [12.866, 4.658, 9.213], [12.711, 9.586, 9.134], [6.14, 2.813, 0.714], [7.811, 2.064, 3.399], [0.551, 1.099, 10.47], [10.088, 8.744, 1.27], [7.162, 8.626, 3.118], [9.774, 8.138, 4.962], [4.432, 3.276, 5.364], [7.236, 1.503, 7.242], [9.016, 0.897, 13.426], [0.534, 4.464, 12.365], [0.295, 1.672, 0.477], [11.442, 2.433, 11.757], [12.68, 6.989, 6.846], [8.652, 4.56, 12.278], [12.285, 12.529, 5.658], [8.291, 4.762, 5.808], [12.078, 7.175, 11.813], [7.332, 5.03, 8.955], [6.699, 1.987, 10.824], [5.498, 13.57, 4.916], [4.216, 10.232, 11.496], [7.031, 11.934, 10.286], [10.954, 2.287, 5.337], [10.022, 9.912, 11.491], [9.298, 10.384, 7.91], [10.225, 2.956, 8.459], [3.7, 7.078, 9.73], [7.091, 8.257, 10.238], [12.979, 9.046, 3.901], [12.167, 12.63, 12.752], [0.376, 11.851, 1.878], [1.631, 6.118, 4.21], [10.049, 7.081, 8.843], [4.253, 11.546, 2.113], [4.104, 0.048, 9.823]]}}, "structure_relaxed_by_dft": {"cubic_cell_side_angstrom": 13.819, "positions_angstrom": {"Ge": [[6.918, 4.835, 13.331], [12.016, 7.253, 4.855], [5.782, 10.234, 9.936], [4.958, 1.443, 6.813], [1.019, 7.891, 3.162], [0.232, 13.713, 12.55], [8.227, 8.377, 8.016], [9.989, 2.942, 13.304], [10.948, 0.128, 4.518], [9.382, 3.435, 4.297], [5.833, 8.181, 1.184], [9.091, 11.406, 9.873], [1.09, 6.626, 6.364], [3.963, 4.714, 7.217], [0.531, 13.425, 5.517], [7.58, 0.681, 5.179], [2.266, 11.325, 3.126], [10.92, 4.605, 10.125], [2.926, 12.114, 10.853], [10.675, 0.298, 11.954], [13.548, 13.809, 2.205], [0.204, 10.045, 10.861], [11.28, 8.457, 10.221], [3.883, 3.271, 0.943], [1.768, 6.205, 0.098], [3.412, 13.352, 7.786], [5.435, 1.575, 12.719], [5.939, 3.922, 10.243], [13.587, 13.273, 9.049], [8.501, 10.311, 1.527], [10.224, 5.115, 2.713], [9.346, 7.522, 2.776], [8.409, 8.218, 12.232], [8.554, 3.508, 7.689], [1.77, 7.96, 10.784], [3.842, 8.112, 7.852], [0.092, 6.114, 11.033], [3.381, 13.802, 1.001]], "S": [[1.473, 11.412, 9.288], [10.024, 13.48, 9.899], [5.431, 5.441, 11.824], [1.188, 0.684, 7.411], [5.464, 13.432, 13.579], [7.165, 6.225, 1.176], [4.078, 3.501, 9.143], [11.216, 3.895, 1.073], [1.838, 12.154, 12.805], [12.214, 5.361, 3.697], [7.051, 9.673, 13.458], [3.832, 1.856, 2.539], [5.029, 6.6, 6.681], [2.764, 7.851, 12.849], [1.872, 8.637, 6.98], [11.313, 13.674, 2.34], [0.677, 1.109, 3.888], [3.387, 2.512, 12.699], [4.997, 10.076, 7.825], [3.377, 5.359, 1.469], [9.052, 12.861, 5.015], [1.758, 4.845, 7.49], [1.905, 11.691, 5.336], [2.818, 9.168, 2.942], [0.126, 7.153, 1.275], [13.135, 4.711, 9.508], [12.689, 9.572, 8.999], [6.268, 2.978, 0.605], [7.761, 2.123, 3.519], [0.511, 1.007, 10.682], [10.254, 8.74, 1.182], [7.368, 8.666, 3.062], [9.95, 8.029, 4.92], [4.641, 3.328, 5.601], [7.445, 1.499, 7.367], [9.105, 0.871, 13.485], [0.714, 4.698, 12.696], [0.218, 1.325, 0.468], [11.577, 2.365, 11.813], [12.733, 6.666, 6.861], [8.834, 4.544, 12.262], [12.262, 12.706, 5.849], [8.542, 4.778, 5.876], [12.166, 7.364, 11.958], [7.448, 4.947, 8.999], [6.722, 1.954, 10.95], [5.564, 13.69, 5.205], [4.186, 10.372, 11.477], [7.008, 12.057, 10.309], [11.047, 2.235, 5.233], [9.996, 9.998, 11.48], [9.281, 10.511, 7.904], [10.552, 3.028, 8.415], [3.658, 7.147, 9.8], [6.993, 8.387, 10.198], [13.188, 9.009, 4.116], [12.125, 12.537, 12.644], [0.371, 11.681, 1.962], [1.672, 6.078, 4.3], [10.004, 7.118, 9.038], [4.176, 12.126, 2.457], [3.906, 0.059, 10.006]]}}, "run_times": ["melt and quench on a learned NEP in LAMMPS, and an anneal on PET-MAD-S 1.6, 6 runs (100 atoms): 1,472 to 1,489 s each on 4 vCPUs (AMD EPYC).", "r²SCAN+rVV10 relaxation in VASP, 6 runs (100 atoms): 249 to 1,315 s each on 16 vCPUs (AMD EPYC).", "r²SCAN response to a field in VASP, 4 runs (100 atoms): 915 to 2,275 s each on 16 vCPUs (AMD EPYC, Intel Xeon).", "r²SCAN+rVV10 force constants in VASP, 4 runs (100 atoms): 551 to 706 s each on 16 vCPUs (AMD EPYC, Intel Xeon).", "r²SCAN+rVV10 elastic constants in VASP, 6 runs (100 atoms): 614 to 1,241 s each on 16 vCPUs (AMD EPYC, Intel Xeon).", "HSE06 levels in VASP, 4 runs (100 atoms): 120 to 204 s each on 16 vCPUs (AMD EPYC).", "r²SCAN optical spectrum in VASP, 4 runs (100 atoms): 381 to 603 s each on 16 vCPUs (AMD EPYC)."]}